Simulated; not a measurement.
{"formula": "SrRh3C", "space_group": "Pm-3m", "property": "relaxed structure and formation energy", "method": {"name": "r²SCAN", "program": "dft", "known_error": "On alloys and other crystals with few anions or none in our tests, it missed measured formation enthalpies by 0.05 eV per atom and volumes by 1.5% on average. Its competing phases and elements may have used any of our builds. Put on one zero, their energies agreed within 0.13 meV per atom in nine of ten, but about one magnetic run in fifty ended in another state."}, "notes": ["A learned potential took the relaxation's first steps, and DFT finished it. No distortion of lower symmetry was looked for, except any that an order of spins or orbitals brings, so the crystal may be unstable against one.", "The hull is built from a list of measured and predicted phases of these elements, in the same method. Most of those were relaxed by a learned potential and then loosely by DFT, which in a few left the potential's cell as it was.", "In our tests the cohesive energies of 22 transition metals missed by 0.4 eV per atom on average, and a compound carries its elements' errors in proportion.", "The states at the Fermi level are averaged over about 0.1 eV.", "Our list of phases has no other structure of this formula, so none was compared."], "caution": "Some of these results are doubtful; see the notes after them.", "structure": {"cell": {"a": 4.21}, "sites": [["Sr", "1a", 0, 0, 0], ["Rh", "3c", 0, 0.5, 0.5], ["C", "1b", 0.5, 0.5, 0.5]], "relaxed_in": "r²SCAN", "before_relaxation": {"source": "a calculated one from the Alexandria database", "space_group": "Pm-3m", "cell": {"a": 4.25}, "sites": [["Sr", "1a", 0, 0, 0], ["Rh", "3c", 0, 0.5, 0.5], ["C", "1b", 0.5, 0.5, 0.5]]}}, "values": {"formation_energy_eV_per_atom": -0.107, "energy_above_hull_meV_per_atom": 59, "cohesive_energy_eV_per_atom": 5.25, "band_gap_eV": 0.0, "states_at_fermi_level_per_eV_per_atom": 0.63, "unenhanced_sommerfeld_coefficient_mJ_per_K2_per_mol_of_atoms": 1.48, "density_g_per_cm3": 9.09, "volume_Å3_per_atom": 14.92, "magnetic_order": "ferromagnetic", "kind_of_order_is_decided_in_this_method": false, "net_moment_μB_per_formula_unit": 0.56, "dimensions_of_bonding": 3, "is_polar": false, "nearest_neighbours_Å": {"Rh–C": 2.1, "Sr–Rh": 2.98}, "neighbours": {"Sr": "12 Rh at 2.98 Å [cuboctahedron]", "Rh": "2 C at 2.10 Å (180° apart), 4 Sr at 2.98 Å and 8 Rh at 2.98 Å", "C": "6 Rh at 2.10 Å [CRh₆ octahedron]"}, "lowest_mixture_of_other_formulas": [{"formula": "SrRh2", "space_group": "Fd-3m", "share_of_atoms": 0.6, "formation_energy_eV_per_atom": -0.278, "structure_is_from": "the Materials Project"}, {"formula": "C", "share_of_atoms": 0.2}, {"formula": "Rh", "share_of_atoms": 0.2}], "energy_above_that_mixture_meV_per_atom": 59}, "notes_on_the_results": {"notes": ["The formation energy is relative to fcc Sr (ferromagnetic in r²SCAN, unlike the real metal; the moments lower that metal by about 8 meV per Sr atom), fcc Rh and graphite.", "The magnetic order is undecided, since the lowest states are too close to rank with confidence. DFT often gives a metal weak moments that the real one lacks, so this one's may not be real."]}, "run_times": {"relaxation_and_ground_state": ["The learned potential PET-MAD, first guess at the structure, which DFT may not use (5 atoms): 13 s on 4 vCPUs (AMD EPYC).", "r²SCAN single point, 13 runs: from 3 s (5 atoms, 432 k-points, light settings) to 17 s (10 atoms, 216 k-points, spin-polarised, light settings) on 4 vCPUs, summing to 86 s.", "r²SCAN relaxation (5 atoms, 500 k-points, 5 steps): 8 s on 4 vCPUs (Intel Xeon).", "r²SCAN single point with band energies (5 atoms, 1,372 k-points, bands at 118 k-points, spin-polarised): 31 s on 4 vCPUs (Intel Xeon).", "Together these used 9.2 vCPU-minutes."]}}